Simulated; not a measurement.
{"material": "amorphous Sn₄₂Zn₄₀Ga₁₈ oxide", "family": "amorphous oxide semiconductors", "design": {"base": "Sn", "second": "Zn", "second_percent": 40, "third": "Ga", "third_percent": 18, "fourth": null, "fourth_percent": 0}, "nominal_atomic_percent": {"Ga": 7.17, "O": 60.16, "Sn": 16.73, "Zn": 15.94}, "method": "The learned potential PET-MAD-S 1.6 cooled 6 melts of about 101 atoms (starting temperature 3200 to 3800 K) at 71 to 83 K/ps, with its pressure corrected to DFT's, to 45% of their starting temperature, and then to 300 K in a few ps. r²SCAN+rVV10 then relaxed each glass's atoms and volume at 0 K. Springs kept the hot anions from pairing. So fast a quench leaves more disorder than a real glass has, and the composition may really crystallise or unmix. VASP then calculated the cells in r²SCAN+rVV10 at one k-point, without spin. A cell counts as relaxed if no force is over 0.15 eV/Å. A learned potential proposes how the ions follow a strain or a field, and directions in which it slides are pinned. That can leave one cell's modulus a fifth too high. The moduli are Voigt's averages, an upper bound. Neighbours are counted within 1.32 times the cation's usual distance to its three nearest anions, and their means are over the cations. The mean bond length averages each kind of bond's median. The formation energy is from the elements' crystals and molecules, whose runs had their own cutoff and k-meshes, with no correction. The electrons' responses are plain r²SCAN's. ε∞ is from our DFT code, by perturbation theory on a 3×3×3 mesh, with the cells as VASP had relaxed them. The ions' part of κ is VASP's, with Born charges from a finite field at one k-point. The spectrum is VASP's, of independent electrons on a 3×3×3 mesh, with the empty bands raised by HSE06's shift. Tauc's line is fitted where α is 30,000 to 200,000 per cm, and no gap is given where it ends well below the cells' lowest transitions. The index is at 633 nm, from our DFT code's ε∞, with that spectrum's dispersion.", "check_against_measurements": {"summary": "Against measurements on dense films and bulk glasses of oxides and oxynitrides, this method's mean error, and its root-mean-square error in a change, were: density 1% low and 5% (45 cases); Young's modulus 18% low and 21% (29 cases); index 1% high and 3% (34 cases); dielectric constant κ 3% low and 37% (76 cases); Tauc gap 13% low and 23% (31 cases, and 1 with no value). Over amorphous materials of all sorts, they were 1% high and 2% for 50 bond lengths, and 1% high and 13% for 53 coordination numbers. No formation energy or thermal conductivity was compared. Those cases had ε∞ from VASP's finite field at one k-point, so the index and κ with our DFT code's ε∞ haven't been compared with measurements.", "properties": {"density": {"bar": "met", "least_change_taken_as_resolved": "12%"}, "Young's modulus": {"bar": "missed, with an error in a change of 21% (23% among films), against a bar of 11% and 64% for predicting no change", "least_change_taken_as_resolved": "26%"}, "refractive index": {"bar": "missed, with an error in a change of 4.1% among films, against a bar of 3.5% and 19% for predicting no change", "least_change_taken_as_resolved": "7%"}, "dielectric constant κ": {"bar": "missed, with an error in a change of 37% (45% among films), against a bar of 15% and 90% for predicting no change", "least_change_taken_as_resolved": "57%"}, "mean bond length": {"bar": "missed, with an error in a change of 2.7% among films, against a bar of 2% and 22% for predicting no change", "least_change_taken_as_resolved": "4%"}, "mean coordination number": {"bar": "missed, with an error in a change of 13% (15% among films), against a bar of 10% and 69% for predicting no change", "least_change_taken_as_resolved": "17%"}}}, "density_g_per_cm3": {"mean": 6.079, "standard_error": 0.012, "cells": 6}, "youngs_modulus_gpa": {"mean": 113.59, "standard_error": 4.178, "cells": 5}, "refractive_index": {"mean": 2.091, "standard_error": 0.005, "cells": 4}, "static_dielectric_constant": {"mean": 14.885, "standard_error": 0.483, "cells": 4}, "mean_coordination": {"mean": 5.021, "standard_error": 0.008, "cells": 6}, "mean_bond_length_angstrom": {"mean": 2.012, "standard_error": 0.002, "cells": 6}, "formation_energy_ev_per_atom": {"mean": -1.745, "standard_error": 0.008, "cells": 6}, "reuss_lower_bound_on_youngs_modulus_gpa": 101.141, "neighbours": {"Ga": {"O": {"number": 4.432, "median_distance_angstrom": 1.887}}, "O": {"Ga": {"number": 0.536, "median_distance_angstrom": 1.887}, "Sn": {"number": 1.602, "median_distance_angstrom": 2.063}, "Zn": {"number": 1.187, "median_distance_angstrom": 1.999}}, "Sn": {"O": {"number": 5.772, "median_distance_angstrom": 2.063}}, "Zn": {"O": {"number": 4.5, "median_distance_angstrom": 1.999}}}, "notes_on_the_results": {"remarks": ["Cell 2 gave no elastic constants. They came out unstable, which this method's noise can cause.", "HSE06's highest filled and lowest empty levels at Γ, which may be a defect's, lie 2.39, 2.47, 2.27, 2.52 eV apart in the cells. It puts the six levels on each side of the gap 1.20 eV further apart, on average, than r²SCAN does.", "No Tauc gap is given, since the fitted line ends below the cells' lowest transitions.", "The cells' own indices are 2.083, 2.082, 2.099, 2.101, and those cells' mean density is 6.065 g/cm³."]}, "run_times": ["r²SCAN response to a field in our DFT code, 4 runs (98 to 103 atoms): 26 to 36 s each on one H100."]}